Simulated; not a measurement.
{"formula": "Sc6In2C", "space_group": "Fm-3m", "property": "orbital make-up of the electronic states", "method": {"name": "r²SCAN, with Löwdin's projections of the states", "program": "our DFT code", "known_error": "In our tests on 61 crystals, our DFT code and VASP agreed within 0.05 eV on a centre and 1 point on a share nine times in ten, but another choice of orbitals often changes a share by 10 to 60% of itself, and typically moves a centre by 0.1 eV, or by 0.3 for an early metal's d and 0.7 for a metal's p."}, "notes": ["Our DFT code projects the states on free atoms' orbitals, made orthogonal by Löwdin's method, and our own script averages over energy, so counts and shares are approximate.", "A shell's centre is the mean energy of the middle 80% of its filled states, over all its element's atoms, and its marks are the means around their 10% and 90% points. Its count includes its share of the bonds, so a formally empty shell has one too.", "Energies are from the Fermi level, and states are counted down to −17 eV. A shell may have gaps between its marks, so its centre is a mean and needn't be a level. Weight in a distant band can pull a mark far out, and the centre too.", "Densities of states are of both spins, and are converged to about 5%, except beside narrow peaks and in dips. Those at the Fermi level are averaged over about 0.1 eV, so beside a steep edge they take in its tail.", "The rest of the states lies in shells that aren't named, such as most elements' outer s, or in no orbital, as between the atoms. Most metals' empty p shells aren't projected on, so their neighbours' counts and shares take in part of that weight.", "The d shell of Sc is wide enough to take in part of the neighbours' states, so its weight in the filled states and at the Fermi level can be too high.", "These states are calculated without spin–orbit coupling, which would split In 5p."], "caution": "The crystal's structure or ground state is in some doubt; see the notes after the results.", "values": {"filled_shells": {"Sc 3d": {"electrons_per_atom": 1.8, "centre_eV": -1.76, "lower_mark_eV": -4.9, "upper_mark_eV": -0.2}, "In 5s": {"electrons_per_atom": 1.2, "centre_eV": -6.05, "lower_mark_eV": -6.8, "upper_mark_eV": -3.9}, "In 5p": {"electrons_per_atom": 2.9, "centre_eV": -1.98, "lower_mark_eV": -3.9, "upper_mark_eV": -1.0}, "C 2p": {"electrons_per_atom": 3.5, "centre_eV": -3.2, "lower_mark_eV": -4.0, "upper_mark_eV": -1.9}}, "states_at_the_fermi_level_per_eV_per_atom": 0.62, "mean_states_per_eV_per_atom_in_ranges_from_the_fermi_level": {"−1.5 to 0 eV": 0.65, "−0.3 to 0 eV": 0.6, "0 to 0.3 eV": 0.88, "0 to 1.5 eV": 1.06}, "shares_at_the_fermi_level_percent": {"Sc 3d": 86, "In 5p": 6, "C 2p": 1, "the rest": 7}, "states_at_the_fermi_level_per_eV_per_atom_of_its_element": {"Sc 3d": 0.81, "In 5s": 0.004, "In 5p": 0.17, "C 2p": 0.055}}, "structure": {"cell": {"a": 9.085}, "sites": [["Sc", "24e", 0.2448, 0, 0], ["In", "8c", 0.25, 0.25, 0.25], ["C", "4a", 0, 0, 0]], "relaxed_in": "r²SCAN", "starting_structure": "a calculated one from the Alexandria database"}, "ground_state": {"method": "r²SCAN", "program": "our DFT code", "energy_above_hull_meV_per_atom": 13, "magnetic_order": "ferromagnetic"}, "notes_on_the_results": {"notes": ["Within 1.5 eV of the Fermi level the density of states, per eV and atom and averaged over about 0.1 eV, is highest (1.49) at the upper end of that range. Within 1.5 eV of the Fermi level it is lowest (0.11) at −0.60 eV.", "The remaining notes are on the crystal's structure and ground state.", "DFT often gives a metal weak moments that the real one lacks, so this one's may not be real."]}, "run_times": {"this_property": ["Our DFT code, r²SCAN single point with density of states (9 atoms, 7×7×7 k-mesh, 13×13×13 k-mesh for the density of states, spin-polarised): 20 s on 16 vCPUs (AMD EPYC)."]}}